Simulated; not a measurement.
{"formula": "La2NiGa10", "space_group": "I4/mmm", "property": "surface energy and work function", "of": {"face": "(1 1 6)", "termination": "Ga, with 3 Ga at 0.46 Å beneath it as cut"}, "method": {"name": "r²SCAN on a slab", "program": "dft", "known_error": "In our r²SCAN tests, work functions were 0.2 eV too low on average and up to 0.7 (37 faces of 16 crystals), and five elements' mean surface energies within 21% of measurement; compounds' are untested."}, "notes": ["The slab has no spin, so any moment that Ni would take up at the face is left out.", "The surface stress is rough: in our test on one face of a metal, it went from 0.8 to 1.9 N/m with the mesh and the thickness.", "The cut breaks 16.3 Ga–Ga (2.52 to 3.07 Å), 16.3 La–Ga (3.24 to 3.54 Å) and 4.1 Ni–Ga (2.51 Å) bonds per nm², for the two new faces together.", "The slab is bare and stoichiometric. A learned potential (PET-OMat) chose its cut and starting positions, from which r²SCAN relaxed it. A reconstruction may have been missed, and no other thickness was tried."], "values": {"surface_energy_J_per_m2": 0.91, "work_function_eV": 4.13, "tensile_surface_stress_averaged_over_directions_N_per_m": 2.8, "outer_atoms_move_out_from_slab_middle_A": {"Ga": 0.0}}, "structure": {"cell": {"a": 4.342, "c": 26.095}, "sites": [["La", "4e", 0, 0, 0.1428], ["Ni", "2a", 0, 0, 0], ["Ga", "4d", 0, 0.5, 0.25], ["Ga", "4e", 0, 0, 0.3036], ["Ga", "4e", 0, 0, 0.397], ["Ga", "8g", 0, 0.5, 0.0484]], "relaxed_in": "r²SCAN", "starting_structure": "a calculated one from the Materials Project", "slab": {"atoms": 65, "thickness_A": 12.5, "surface_cell": {"a": 6.14, "b": 15.97, "gamma": 90.0}}}, "ground_state": {"method": "r²SCAN", "program": "dft", "energy_above_hull_meV_per_atom": 0, "magnetic_order": "none"}, "run_times": {"this_property": ["The learned potential PET-OMat, first guess at the structure, which DFT may not use (13 atoms): 7 s on 4 vCPUs (AMD EPYC).", "The learned potential PET-OMat, screening and relaxations of candidate slabs, 4 runs: from 35 s (at most 112 atoms, 1 face) to 4.9 min (at most 112 atoms, 13 faces) on 16 vCPUs, summing to 8.6 min.", "r²SCAN relaxation in a fixed cell, 7 runs (cell with vacuum): from 19 s (13 atoms, 81 k-points, 7 steps) to 2.2 min (65 atoms, 18 k-points, 7 steps) on 16 vCPUs (AMD EPYC), summing to 8.5 min.", "r²SCAN single point, 10 runs: from 29 s (13 atoms, 845 k-points) to 2.2 min (39 atoms, 65 k-points, cell with vacuum) on 16 vCPUs (AMD EPYC), summing to 13 min.", "r²SCAN single point (13 atoms, 169 k-points, cell with vacuum): 41 s on 4 vCPUs (AMD EPYC).", "Together these used 8.2 vCPU-hours.", "These runs were for 7 cuts of its faces together."]}}